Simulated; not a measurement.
{"formula": "Ca6SiBi2", "space_group": "P-62m", "property": "relaxed structure and formation energy", "method": {"name": "r²SCAN+rVV10", "program": "our DFT code", "known_error": "On compounds with a large volume per atom in our tests, it missed measured formation enthalpies by 0.06 eV per atom and volumes by 1.7% on average. Its competing phases and elements may have used any of our builds. Put on one zero, their energies agreed within 0.13 meV per atom in nine of ten, but about one magnetic run in fifty ended in another state."}, "notes": ["A learned potential took the relaxation's first steps, and DFT finished it. No distortion of lower symmetry was looked for, except any that an order of spins or orbitals brings, so the crystal may be unstable against one.", "The values with spin–orbit coupling rest on a further run, with no atom moved and the spins started along c. All the others leave it out. In our tests on six compounds, our DFT code and VASP differed by 0.01 eV per atom on average in the coupling's effect on the formation energy.", "The hull is built from a list of measured and predicted phases of these elements, in the same method. Most of those were relaxed by a learned potential and then loosely by DFT, which in a few left the potential's cell as it was.", "Without spin–orbit coupling, which lowers free atoms of Tl, Pb, Bi and Po, the cohesive energy is too high.", "The states at the Fermi level are averaged over about 0.1 eV.", "A label such as Ca1 counts that element's sites, in the structure's order.", "The formation energy is relative to fcc Ca, diamond Si and rhombohedral Bi.", "Our list of phases has no other structure of this formula, so none was compared."], "caution": "Some of these results are doubtful; see the notes after them.", "values": {"formation_energy_eV_per_atom": -0.753, "energy_above_hull_meV_per_atom": 57, "cohesive_energy_eV_per_atom": 3.33, "band_gap_eV": 0.0, "states_at_fermi_level_per_eV_per_atom": 0.55, "unenhanced_sommerfeld_coefficient_mJ_per_K2_per_mol_of_atoms": 1.3, "density_g_per_cm3": 4.12, "volume_Å3_per_atom": 30.73, "magnetic_order": "ferromagnetic", "kind_of_order_is_decided_in_this_method": false, "net_moment_μB_per_formula_unit": 2.0, "formation_energy_with_spin_orbit_eV_per_atom": -0.738, "band_gap_with_spin_orbit_eV": 0.0, "states_at_fermi_level_with_spin_orbit_per_eV_per_atom": 0.56, "dimensions_of_bonding": 3, "is_polar": false, "nearest_neighbours_Å": {"Ca–Si": 3.09, "Ca–Bi": 3.2}, "neighbours": {"Ca1": "1 Si at 3.31 Å, 4 Bi at 3.44 Å and 6 Ca (4 at 3.70 and 2 at 3.75 Å)", "Ca2": "2 Si at 3.09 Å, 2 Bi at 3.20 Å and 8 Ca (2 at 3.56, 4 at 3.70 and 2 at 3.75 Å)", "Si": "9 Ca (6 at 3.09 and 3 at 3.31 Å) [tricapped trigonal prism]", "Bi": "9 Ca (3 at 3.20 and 6 at 3.44 Å)"}, "lowest_mixture_of_other_formulas": [{"formula": "Ca2Bi", "space_group": "I4/mmm", "share_of_atoms": 0.667, "formation_energy_eV_per_atom": -0.938, "structure_is_from": "the Materials Project"}, {"formula": "Ca2Si", "space_group": "Pnma", "share_of_atoms": 0.333, "formation_energy_eV_per_atom": -0.555, "structure_is_from": "the Materials Project"}], "energy_above_that_mixture_meV_per_atom": 57}, "structure": {"cell": {"a": 8.328, "c": 4.605}, "sites": [["Ca", "3f", 0.3975, 0, 0], ["Ca", "3g", 0.7531, 0, 0.5], ["Si", "1a", 0, 0, 0], ["Bi", "2d", "1/3", "2/3", 0.5]], "relaxed_in": "r²SCAN+rVV10", "before_relaxation": {"source": "a calculated one from the Alexandria database", "space_group": "P-62m", "cell": {"a": 8.402, "c": 4.64}, "sites": [["Ca", "3f", 0.3974, 0, 0], ["Ca", "3g", 0.7551, 0, 0.5], ["Si", "1a", 0, 0, 0], ["Bi", "2d", "1/3", "2/3", 0.5]]}}, "notes_on_the_results": {"notes": ["A rougher run with slight opposed spins ended close enough in energy to parallel spins that those may not be the lowest, so the kind of order isn't decided.", "DFT often gives a metal weak moments that the real one lacks, so this one's may not be real."]}, "run_times": {"relaxation_and_ground_state": ["The learned potential PET-MAD, first guess at the structure, which DFT may not use (9 atoms): 14 s on 4 vCPUs (AMD EPYC).", "Our DFT code, r²SCAN+rVV10 single point, 6 runs (9 atoms): from 11 s (225 k-points, light settings) to 38 s (225 k-points, spin-polarised, light settings) on 4 vCPUs (AMD EPYC), summing to 2.2 min.", "Our DFT code, r²SCAN+rVV10 single point, 8 runs (spin-polarised): from 9 s (18 atoms, 5×5×5 k-mesh, light settings) to 40 s (18 atoms, 162 k-points, light settings) on 16 vCPUs (AMD EPYC), summing to 2.4 min.", "Our DFT code, r²SCAN+rVV10 relaxation, 2 runs (9 atoms, 200 k-points): 12 s (4 steps) and 17 s (spin-polarised, 5 steps) on 16 vCPUs (AMD EPYC).", "Our DFT code, r²SCAN+rVV10 single point with band energies, 2 runs (9 atoms, 396 k-points, spin-polarised): 13 s (bands at 3 k-points) and 31 s (bands at 88 k-points) on 16 vCPUs (AMD EPYC).", "Our DFT code, r²SCAN+rVV10 single point with density of states (9 atoms, 112 k-points, 896-point k-mesh for the density of states, spin-polarised): 20 s on 16 vCPUs (AMD EPYC).", "Our DFT code, r²SCAN+rVV10+SOC single point with density of states (9 atoms, 112 k-points, 896-point k-mesh for the density of states): 50 s on 16 vCPUs (AMD EPYC).", "Together these used 86 vCPU-minutes."]}}